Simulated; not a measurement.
{"formula": "BaCu2BiSb", "space_group": "P4/nmm", "property": "electric field gradients and quadrupole couplings", "method": {"name": "r²SCAN+rVV10", "program": "dft", "known_error": "In our tests on 74 crystals, 83 quadrupole couplings of various elements lay typically 10% from the measured ones, and within 25% four times in five, though small ones can be far off."}, "notes": ["The gradients are for atoms at rest. Vzz is the tensor's principal value of largest size. A coupling is the size of eQVzz/h, for the isotope's tabulated quadrupole moment Q (Stone, IAEA, INDC(NDS)-0833, 2021, and for Bi arXiv:2503.19488). A site's number counts its element's sites in the structure's order. The gradients are calculated with harder PAW data than usual, which can change the gradients at elements other than Bi by about a tenth.", "Spin–orbit coupling is left out, which can move the gradients at and beside Bi and Sb. In our tests it moved some heavy elements' by next to nothing, and Bi's in Bi₂Se₃ by over half."], "values": {"sites": {"Ba": {"Vzz_1e21_V_per_m2": 3.28, "asymmetry": 0.0, "isotope": "137Ba", "quadrupole_coupling_size_MHz": 18.7, "highest_NQR_line_MHz": 9.36}, "Cu1": {"Vzz_1e21_V_per_m2": 0.08, "asymmetry": 0.0, "isotope": "63Cu", "quadrupole_coupling_size_MHz": 0.447, "highest_NQR_line_MHz": 0.223}, "Cu2": {"Vzz_1e21_V_per_m2": -2.77, "asymmetry": 0.0, "isotope": "63Cu", "quadrupole_coupling_size_MHz": 14.7, "highest_NQR_line_MHz": 7.37}, "Bi": {"Vzz_1e21_V_per_m2": -65.3, "asymmetry": 0.0, "Vzz_axis": "along c", "isotope": "209Bi", "quadrupole_coupling_size_MHz": 666, "highest_NQR_line_MHz": 111}, "Sb": {"Vzz_1e21_V_per_m2": 1.55, "asymmetry": 0.0, "isotope": "121Sb", "quadrupole_coupling_size_MHz": 20.4, "highest_NQR_line_MHz": 6.11}}}, "structure": {"origin_choice": 2, "cell": {"a": 4.726, "c": 10.831}, "sites": [["Ba", "2c", 0.25, 0.25, 0.2313], ["Cu", "2a", 0.75, 0.25, 0], ["Cu", "2c", 0.25, 0.25, 0.6391], ["Bi", "2b", 0.75, 0.25, 0.5], ["Sb", "2c", 0.25, 0.25, 0.8779]], "relaxed_in": "r²SCAN+rVV10", "starting_structure": "a calculated one from the Open Quantum Materials Database"}, "ground_state": {"method": "r²SCAN+rVV10", "program": "dft", "energy_above_hull_meV_per_atom": 23, "magnetic_order": "none"}, "notes_on_the_results": {"notes": ["By Löwdin's projections, Bi's p orbital along the axis of Vzz holds 1.37 electrons, and the two across it 1.07 each on average. These counts move charge from anions to cations, so they compare only between sites with like neighbours, and to about 0.03 electron. In our tests such counts followed large changes of a gradient, but not always those of about 10%.", "At Ba, Cu1, Cu2 and Sb, a coarser mesh of k-points may change the gradient by up to a quarter, or by 0.04 × 10²¹ V/m² where it is small."]}, "run_times": {"this_property": ["r²SCAN+rVV10 single point with electric field gradients, 2 runs (10 atoms, 800 eV cutoff): 47 s (768 k-points) and 69 s (1,620 k-points) on 16 vCPUs (AMD EPYC).", "r²SCAN+rVV10 single point (10 atoms, 384 k-points): 32 s on 4 vCPUs (AMD EPYC).", "Together these used 33 vCPU-minutes."]}}